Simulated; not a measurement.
{"formula": "Na2Te2O7", "space_group": "Imma", "property": "refractive index and optical absorption", "method": {"name": "r²SCAN by independent particles, moved to HSE06's gap, without excitons, local fields, phonons or spin–orbit coupling", "program": "dft", "known_error": "In our tests on 54 crystals with direct gaps over 1.2 eV, it missed the refractive index measured below the gap by 3% on average, while Abbe numbers were about a quarter too high, and absorption near the edge was often only half the measured."}, "notes": ["If p, d or f levels of Te form a band edge, spin–orbit coupling mixes them, which can brighten a weak or forbidden transition, though not one that parity forbids, and can shrink the spread between polarisations.", "The onsets share the error of HSE06's gap. In our tests on 150 semiconductors to which it gave 1 to 4 eV, HSE06 missed the measured gap by 0.3 eV on average, and was up to about 1 eV too narrow in ionic ones.", "The remaining notes are on the crystal's structure and ground state.", "The gap in r²SCAN is typically 20 to 30% too narrow, by our tests."], "structure": {"cell": {"a": 7.251, "b": 10.124, "c": 7.46}, "sites": [["Na", "4a", 0, 0, 0], ["Na", "4c", 0.25, 0.25, 0.25], ["Te", "4b", 0, 0, 0.5], ["Te", "4d", 0.25, 0.25, 0.75], ["O", "4e", 0, 0.25, 0.8406], ["O", "8h", 0, 0.0815, 0.2816], ["O", "16j", 0.2069, 0.1208, 0.5689]], "relaxed_in": "r²SCAN", "starting_structure": "a calculated one from the Materials Project"}, "values": {"refractive_index_at_long_wavelengths": 1.85, "electronic_permittivity": 3.42, "refractive_index_at_589_nm": 1.9, "refractive_index_at_589_nm_by_polarisation": {"along a": 1.88, "along b": 1.87, "along c": 1.93}, "birefringence_at_long_wavelengths": 0.052, "birefringence_at_589_nm": 0.057, "abbe_number": null, "onset_of_direct_absorption_at_1_per_μm_eV": 3.23, "onset_above_band_gap_eV": 0.55, "onset_of_direct_absorption_at_10_per_μm_eV": 4.43, "direct_absorption_at_589_nm_per_μm": 0, "efficiency_of_an_ideal_solar_cell_0.5_μm_thick_by_direct_absorption_percent": 2.2}, "ground_state": {"method": "r²SCAN", "program": "dft", "energy_above_hull_meV_per_atom": 0, "magnetic_order": "none"}, "notes_on_the_results": {"notes": ["Every transition is moved up by 1.09 eV, which makes the least direct gap 2.70 eV, as in HSE06. That is also its band gap, to within 0.02 eV.", "The transition across r²SCAN's least direct gap, at Γ, is forbidden or nearly so: its Kane energy 2|p|²/m is under 0.01 eV. The first transition at that point whose mean Kane energy is 1 eV or more lies 1.94 eV higher.", "Direct absorption that is under 1 per μm, but can still matter in a thick piece, begins at the least direct gap of 2.70 eV.", "Some polarisation reaches 1 per μm at 3.19 eV, and at 3.47 eV all of them do, a spread of 0.28 eV. By axis, it is first reached at 3.19 eV along a, 3.29 eV along b and 3.47 eV along c.", "Up to 10 eV, the mean ε₂, smoothed, has a peak of 2.1 at 6.2 eV.", "The mean index rises by 0.0389 from 656 to 486 nm, for an Abbe number of 23.0, which doesn't count, since the crystal absorbs at or near those wavelengths.", "Sunlight (AM1.5G) offers 4.1 mA/cm² above the band gap of 2.69 eV, of which a film 500 nm thick on a mirror, with no reflection at its front, absorbs 1.0. With only the radiative loss of a perfect absorber with that gap, a film's efficiency would be 2.2%."]}, "run_times": {"this_property": ["HSE06 single point with band energies (22 atoms, 45 k-points, bands at 6 k-points): 51 s on 16 vCPUs (AMD EPYC).", "r²SCAN single point with independent-particle optics, 2 runs (22 atoms, 4×4×4 k-mesh): 19 s (1 k-point for the optics, 31 empty bands) and 5.7 min (62 empty bands) on 4 vCPUs (AMD EPYC).", "Together these used 38 vCPU-minutes."]}}